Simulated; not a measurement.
{"formula": "Fe2Pd6Ga", "space_group": "C2/m", "property": "electric field gradients and quadrupole couplings", "method": {"name": "r²SCAN", "program": "our DFT code", "known_error": "In our tests on 74 crystals, none a known magnet or with a U, 83 quadrupole couplings lay typically 10% from the measured ones, but small ones can be far off, and in four salts with nearly degenerate d orbitals Fe's Mössbauer splittings were mostly 1.6 to 3 times too large."}, "notes": ["The gradients are for atoms at rest. Vzz is the tensor's principal value of largest size. A coupling is the size of eQVzz/h, for the isotope's tabulated quadrupole moment Q (Stone, IAEA, INDC(NDS)-0833, 2021). A site's number counts its element's sites in the structure's order.", "The gradients are those of the magnetic state, whose order, uneven filling of the orbitals or slight distortion can give a site a gradient or an asymmetry that the structure's symmetry forbids. Where it makes a site's atoms differ, the largest is given. An NQR line leaves out the hyperfine field of that order, which would split it.", "The remaining notes are on the crystal's structure and ground state.", "r²SCAN puts the magnetic metals Cr, Fe and Co too low in energy beside many of their compounds, so one that has been made can seem unstable, most of all where that element is among its competing phases.", "r²SCAN can give a metal moments that are too large, or that the real one lacks, and can choose the wrong order."], "caution": "Some of these results are doubtful; see the notes after them.", "values": {"sites": {"Fe": {"Vzz_1e21_V_per_m2": -5.06, "asymmetry": 0.03}, "Pd1": {"Vzz_1e21_V_per_m2": 1.15, "asymmetry": 0.38, "isotope": "105Pd", "quadrupole_coupling_size_MHz": 18.3, "highest_NQR_line_MHz": 5.35}, "Pd2": {"Vzz_1e21_V_per_m2": -4.68, "asymmetry": 0.05, "isotope": "105Pd", "quadrupole_coupling_size_MHz": 74.7, "highest_NQR_line_MHz": 22.4}, "Pd3": {"Vzz_1e21_V_per_m2": 3.73, "asymmetry": 0.4, "isotope": "105Pd", "quadrupole_coupling_size_MHz": 59.5, "highest_NQR_line_MHz": 17.3}, "Ga": {"Vzz_1e21_V_per_m2": 3.18, "asymmetry": 0.6, "Vzz_axis": "at 80° to its shortest bond (to Pd)", "isotope": "69Ga", "quadrupole_coupling_size_MHz": 13.1, "highest_NQR_line_MHz": 6.95}}}, "structure": {"cell": {"a": 8.564, "b": 3.96, "c": 8.018, "beta": 108.1}, "sites": [["Fe", "4i", 0.3483, 0, 0.4384], ["Pd", "4i", 0.0228, 0, 0.3426], ["Pd", "4i", 0.3085, 0, 0.7556], ["Pd", "4i", 0.3485, 0, 0.108], ["Ga", "2a", 0, 0, 0]], "relaxed_in": "r²SCAN", "starting_structure": "a calculated one from the Alexandria database"}, "ground_state": {"method": "r²SCAN", "program": "our DFT code", "energy_above_hull_meV_per_atom": 46, "magnetic_order": "ferromagnetic", "kind_of_order_is_decided_in_this_method": false}, "notes_on_the_results": {"notes": ["By Löwdin's projections, Ga's p orbital along the axis of Vzz holds 0.74 electrons, and the two across it 0.76 each on average. These counts move charge from anions to cations, so they compare only between sites with like neighbours, and to about 0.03 electron. In our tests an imbalance of under 0.2 electron followed the gradient poorly.", "The gradient at Pd1, Pd2 and Pd3 is what is left of large parts that cancel. In our repeats of gradients over 0.3 × 10²¹ V/m² that passed our other checks, our DFT code's and VASP's sizes differed by over a quarter at 3 of 36 sites of Pd and 12 of 55 of Pt.", "At Fe, Pd1, Pd2 and Pd3, a coarser mesh of k-points may change the gradient by up to a quarter, or by 0.04 × 10²¹ V/m² where it is small.", "The remaining notes are on the crystal's structure and ground state.", "The magnetic order is undecided, since the lowest states are too close to rank with confidence."]}, "run_times": {"this_property": ["Our DFT code, r²SCAN single point with electric field gradients, 2 runs (9 atoms, spin-polarised): 2.2 min (1,512 k-points) and 8.0 min (3,456 k-points) on 16 vCPUs (Intel Xeon).", "Our DFT code, r²SCAN single point (9 atoms, 810 k-points, spin-polarised): 2.4 min on 16 vCPUs (Intel Xeon).", "Together these used 3.3 vCPU-hours."]}}